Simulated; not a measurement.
{"formula": "Pr4Si3S12", "space_group": "R3c", "property": "electronic permittivity and Born charges", "method": {"name": "HSE06 perturbation theory, with the ions held, on the structure from r²SCAN", "program": "our DFT code", "known_error": "In our tests of HSE06 on 19 crystals without moments, the electronic permittivity was typically 2% from the measured one, and at worst 35% too low, but no tested crystal had 4f in the core."}, "notes": ["The indices and the reflectance, at normal incidence, hold well below the gap and above the vibrations, and the polarisability is by Clausius and Mossotti's relation. A single permittivity is a mean over directions, and the single index and the reflectance follow from the mean electronic permittivity. The principal indices are listed lowest first, and the birefringence is their spread.", "Tensors have x along a and y in the plane of a and b, and a Born tensor is that of the atom at its site's listed position, with a row for each direction of the field. An element's sites are numbered in the structure's order.", "The structure's stability wasn't tested in HSE06.", "The remaining notes are on the crystal's structure and ground state.", "A real form can lie above another if it is made at high pressure or temperature. DFT can also misrank two forms, as r²SCAN puts rutile above anatase, and hcp Co above bcc.", "Pr is calculated as trivalent, with its 4f electrons held in the core, so their moment and levels are left out. Its PAW file is pslibrary's, regenerated with an added f projector that was set by agreement with VASP.", "The gap in r²SCAN is usually too narrow, but the 4f levels that are left out, above all Pr's and Tb's, can really lie inside a wide gap, and make the real one narrower still."], "caution": "Some of these results are doubtful; see the notes after them.", "values": {"electronic_permittivity": 5.93, "refractive_index": 2.44, "principal_refractive_indices": [2.432, 2.432, 2.442], "birefringence": 0.011, "reflectance_below_the_gap": 0.175, "electronic_polarisability_Å3_per_formula_unit": 64.0, "electronic_permittivity_tensor": [[5.91, 0, 0], [0, 5.91, 0], [0, 0, 5.97]], "born_charges_e": [{"site": "Pr1", "mean": 3.86, "tensor": [[3.72, 0.22, 0], [-0.22, 3.72, 0], [0, 0, 4.13]]}, {"site": "Pr2", "mean": 4.18, "tensor": [[3.73, -0.39, -0.14], [0, 4.48, -0.22], [0.08, -0.35, 4.33]]}, {"site": "Si", "mean": 3.0, "tensor": [[2.67, 0.69, -0.13], [0.36, 3.32, -0.31], [-0.24, -0.36, 3.01]]}, {"site": "S1", "mean": -2.24, "tensor": [[-1.18, 0.37, -0.04], [0.31, -2.79, -0.53], [-0.02, -0.66, -2.74]]}, {"site": "S2", "mean": -2.07, "tensor": [[-2.5, 0.05, -0.23], [0.07, -1.62, 0.07], [-0.23, -0.03, -2.1]]}, {"site": "S3", "mean": -2.13, "tensor": [[-2.64, -0.11, 0.42], [-0.01, -1.95, -0.05], [0.4, -0.05, -1.81]]}, {"site": "S4", "mean": -2.02, "tensor": [[-1.72, -0.18, -0.25], [-0.17, -2.27, -0.2], [-0.17, -0.18, -2.06]]}]}, "structure": {"cell": {"a": 19.301, "c": 8.021}, "sites": [["Pr", "6a", 0, 0, 0], ["Pr", "18b", 0.0034, 0.232, 0.2079], ["Si", "18b", 0.1476, 0.4673, 0.3237], ["S", "18b", 0.0002, 0.2674, 0.8486], ["S", "18b", 0.0832, 0.2015, 0.5077], ["S", "18b", 0.1257, 0.0602, 0.7498], ["S", "18b", 0.1537, 0.3813, 0.1702]], "relaxed_in": "r²SCAN", "starting_structure": "a calculated one from the Materials Project"}, "ground_state": {"method": "r²SCAN", "program": "our DFT code", "energy_above_hull_meV_per_atom": 14, "magnetic_order_without_4f_moments": "none"}, "notes_on_the_results": {"notes": ["The field's k-mesh was a little too coarse. So HSE06's response is corrected by two thirds of the change that r²SCAN shows from that mesh to a converged one, since HSE06's electronic permittivity changed by about that share in our tests. Uncorrected, the mean electronic permittivity is 5.78.", "The remaining notes are on the crystal's structure and ground state.", "The crystal lies 14 meV per atom above another structure of this formula, one built by analogy with a form of Gd₄Si₃S₁₂, in space group P2_1/c."]}, "run_times": {"this_property": ["Our DFT code, HSE06 single point (38 atoms, 5 k-points): 3.3 min on 16 vCPUs (Intel Xeon).", "Our DFT code, HSE06 DFPT permittivity and Born charges with their ground state (38 atoms, 5 k-points): 13 min on 32 vCPUs (Intel Xeon).", "Our DFT code, r²SCAN DFPT permittivity and Born charges with their ground state, 2 runs (38 atoms): 2.4 min (5 k-points) and 16 min (28 k-points, 192-point k-mesh for the field's response in a reduced basis) on 16 vCPUs (Intel Xeon).", "Together these used 13 vCPU-hours."]}}